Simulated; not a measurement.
{"formula": "Ca6Ag5Sb", "space_group": "Immm", "property": "plasma frequency and Fermi velocity", "method": {"name": "r²SCAN", "program": "The DFT code and BoltzTraP2 26.3.1", "known_error": "In our tests on 28 metals, its plasma frequencies missed the measured ones by 13% in the median and were mostly too high, most of all in the magnets Fe and FeSn, at 1.7 and 2.6 times the measured."}, "notes": ["BoltzTraP2 interpolated the bands from 6084 irreducible k-points. The sums over the Fermi surface are at 300 K, without spin–orbit coupling. The plasma frequency is Drude's, unscreened. All electrons are taken to have one mean free path λ, which isn't calculated. Correlations that make electrons heavier are left out."], "values": {"plasma_frequency_eV": 3.54, "rms_fermi_velocity_1e5_m_per_s": 5.18, "resistivity_times_mean_free_path_1e-16_ohm_m2": 22.0, "lowest_plasma_frequency_eV": 2.84, "highest_plasma_frequency_eV": 3.92, "resistivity_times_mean_free_path_along_best_axis_1e-16_ohm_m2": 18.4, "resistivity_times_mean_free_path_along_worst_axis_1e-16_ohm_m2": 33.1}, "structure": {"cell": {"a": 5.186, "b": 7.476, "c": 15.852}, "sites": [["Ca", "4g", 0, 0.247, 0], ["Ca", "8l", 0, 0.2502, 0.3333], ["Ag", "2b", 0, 0.5, 0.5], ["Ag", "4i", 0, 0, 0.1659], ["Ag", "4j", 0.5, 0, 0.3235], ["Sb", "2c", 0.5, 0.5, 0]], "relaxed_in": "r²SCAN", "starting_structure": "a calculated one from the Alexandria database"}, "ground_state": {"method": "r²SCAN", "program": "dft", "energy_above_hull_meV_per_atom": 52, "magnetic_order": "none"}, "notes_on_the_results": {"notes": ["The plasma frequency is 3.92 eV along b, 3.77 along a and 2.84 along c, with a root mean square of 3.54. On their own k-mesh, these sums have 0.46 states per eV and atom at the Fermi level.", "The resistivity times λ is 18.4 × 10⁻¹⁶ Ω m² along b, 19.2 along a and 33.1 along c, with a harmonic mean of 22.0."]}, "run_times": {"this_property": ["r²SCAN single point with band energies, 18 runs (12 atoms, 144 k-points): from 14 s (bands at 50 k-points) to 51 s (bands at 1,014 k-points) on 16 vCPUs (AMD EPYC), summing to 12 min.", "BoltzTraP2, band interpolation and Boltzmann transport, 5 runs (12 atoms): from 3 s (6 bands, 50 irreducible k-points) to 29 s (7 bands, 2,236 irreducible k-points) on 4 vCPUs (AMD EPYC), summing to 47 s.", "BoltzTraP2, band interpolation and Boltzmann transport (12 atoms, 7 bands, 6,084 irreducible k-points): 2.0 min on 32 vCPUs (Intel Xeon).", "Together these used 4.3 vCPU-hours."]}}